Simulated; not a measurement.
{"formula": "V3W3Al2", "space_group": "R32", "property": "magnetocrystalline anisotropy and orbital moments", "method": {"name": "r²SCAN with spin–orbit coupling, in the projected form, by second variation, summed by tetrahedra, without the spins' canting", "program": "dft", "known_error": "On 20 ferromagnetic metals in our tests, given their measured structures and orders, it had the measured easy direction for 16 and the anisotropy constant within a factor of two for 10, but another order can reverse its sign. r²SCAN has no unique form for spins that can tilt. On 60 random magnets with small cells, in the DFT code but with smearing, older PAW data and coarser k-meshes, the spin–orbit part in its multicollinear form, which we trust less, differed from the projected form's by a median of 21%, and had the other sign for 6."}, "notes": ["The anisotropy is for 0 K, and includes the dipolar energy. We haven't tested the orbital moments against measurements."], "caution": "Some of these results are doubtful; see the notes after them.", "values": {"anisotropy_constant_MJ_per_m3": -0.088, "anisotropy_energy_meV_per_magnetic_atom": -0.021, "easy_plane_at_right_angles_to": "c", "direction_is_clear_of_the_k_point_error": false, "spin_magnetisation_T": 0.08, "orbital_moments_μB": {"spins along c": {"V": -0.025, "W": -0.003}, "spins along a": {"V": -0.023, "W": -0.005}}}, "structure": {"cell": {"a": 6.92, "c": 8.375}, "sites": [["V", "9d", 0.7402, 0, 0], ["W", "9e", 0.2484, 0, 0.5], ["Al", "6c", 0, 0, 0.2426]], "relaxed_in": "r²SCAN", "starting_structure": "a calculated one from the Open Quantum Materials Database"}, "ground_state": {"method": "r²SCAN", "program": "dft", "energy_above_hull_meV_per_atom": null, "magnetic_order": "ferromagnetic"}, "notes_on_the_results": {"notes": ["Spin–orbit coupling is added to the collinear state by second variation. In r²SCAN the spin moments within atomic spheres are V 0.25, W −0.04 μB.", "The spins come out lying in the plane at right angles to c. Along c they cost 0.0212 meV per magnetic atom more, so K = −0.088 MJ/m³, to within about 0.069 from the k-points and how they are summed. K is too near its error, so which direction is easier isn't settled.", "In meV per magnetic atom, the energy along a less that along c is made of −0.0010 from spin–orbit coupling in second variation with smearing, −0.0205 from removing the smearing and +0.0003 from the dipolar fields between the atoms (without a sample's shape). Half the change in each element's spin–orbit energy is V −0.0047, W +0.0043, Al +0.0002. That splits what two elements cause together equally between them, and would add up to the first part if second order were exact. The shares leave out what removing the smearing adds, so they are at best a rough guide to which element causes the anisotropy.", "Orbital moments are means over a site's atoms, projected on orthogonalised (Löwdin) atomic orbitals, in second variation, and positive where parallel to the atom's spin.", "The anisotropy field 2|K|/M would be 2.62 T, but no field, magnetic hardness or energy product is given as a value, since K's sign isn't settled.", "The elements' parts nearly cancel, so second variation may be far off a self-consistent result.", "The dipolar part is summed over the spin density of the run without spin–orbit coupling. It leaves out each atom's field on itself, taking an atom to be all the points that lie nearest to it.", "In its projected form, r²SCAN sees the spin density only along the direction that is being tested, so a tilt of the spins away from that direction has no exchange field. Symmetry lets the spins cant when they lie along some of these directions. The projected form leaves out the energy of that canting, which can exceed the whole anisotropy, and reverse its sign.", "By the DFT code's own check, second variation's spin–orbit part may be off even in sign, through terms of higher order in the coupling or too coarse a k-mesh.", "The finest k-mesh has 13,500 points. The directions' energies are summed on it by tetrahedra, which have no smearing but converge more slowly with the k-mesh. The density, the spin and orbital moments and the elements' shares have a Gaussian smearing of 0.1 eV. The PAW data and the cutoff, of 429 eV, are the defaults of the DFT code.", "The remaining notes are on the crystal's structure and ground state.", "DFT often gives a metal weak moments that the real one lacks, so this one's may not be real.", "The energy above the hull isn't given."]}, "run_times": {"this_property": ["r²SCAN single point (8 atoms, 500 k-points, spin-polarised): 26 s on 4 vCPUs (Intel Xeon).", "NumPy and SciPy, dipolar sum over the spin density: 4 s on 4 vCPUs (Intel Xeon).", "r²SCAN single point with force-theorem magnetic anisotropy, continued from the converged state, 2 runs (8 atoms, 500 k-points, spin-polarised): 3.9 min (4,000-point k-mesh for the non-self-consistent bands) and 9.2 min (13,500-point k-mesh for the non-self-consistent bands) on 4 vCPUs (Intel Xeon).", "Together these used 54 vCPU-minutes."]}}